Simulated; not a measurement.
{"formula": "HfVGa", "space_group": "Imma", "property": "plasma frequency and Fermi velocity", "method": {"name": "r²SCAN", "program": "The DFT code and BoltzTraP2 26.3.1", "known_error": "In our tests on 28 metals, its plasma frequencies missed the measured ones by 13% in the median and were mostly too high, most of all in the magnets Fe and FeSn, at 1.7 and 2.6 times the measured."}, "notes": ["BoltzTraP2 interpolated the bands from 455 irreducible k-points. The sums over the Fermi surface are at 300 K, without spin–orbit coupling. The plasma frequency is Drude's, unscreened. All electrons are taken to have one mean free path λ, which isn't calculated. Correlations that make electrons heavier are left out.", "These are the figures of the magnetic order that is given, and can change much with that order.", "The remaining notes are on the crystal's structure and ground state.", "r²SCAN can give a metal moments that are too large, or that the real one lacks, and can choose the wrong order.", "r²SCAN's large moments on V made several metals' volumes over 5% too large in our tests."], "caution": "The crystal's structure or ground state is in some doubt; see the notes after the results.", "structure": {"cell": {"a": 5.162, "b": 5.258, "c": 7.463}, "sites": [["Hf", "4e", 0, 0.25, 0.6144], ["V", "4c", 0.25, 0.25, 0.25], ["Ga", "4a", 0, 0, 0]], "relaxed_in": "r²SCAN", "starting_structure": "a calculated one from the Alexandria database"}, "values": {"plasma_frequency_eV": 2.32, "rms_fermi_velocity_1e5_m_per_s": 2.49, "resistivity_times_mean_free_path_1e-16_ohm_m2": 25.1, "lowest_plasma_frequency_eV": 1.65, "highest_plasma_frequency_eV": 2.91, "resistivity_times_mean_free_path_along_best_axis_1e-16_ohm_m2": 16.8, "resistivity_times_mean_free_path_along_worst_axis_1e-16_ohm_m2": 42.2, "spin_polarisation_of_current_percent": 6}, "ground_state": {"method": "r²SCAN", "program": "dft", "energy_above_hull_meV_per_atom": 39, "magnetic_order": "ferrimagnetic"}, "notes_on_the_results": {"notes": ["The plasma frequency is 2.91 eV along b, 2.23 along c and 1.65 along a, with a root mean square of 2.32.", "The resistivity times λ is 16.8 × 10⁻¹⁶ Ω m² along b, 27.6 along c and 42.2 along a, with a harmonic mean of 25.1.", "The mean plasma frequency is 1.69 eV for the majority spin and 1.60 eV for the minority spin, which add in squares. In these sums the two spins have 0.32 and 0.25 states per eV and atom, with root-mean-square velocities of 2.41 and 2.58 × 10⁵ m/s. With one relaxation time, the current's spin polarisation is 6%, in favour of the majority spin.", "The remaining notes are on the crystal's structure and ground state.", "Another structure of this formula, one built by analogy with a form of HfVSi, in space group P4/nmm, lies 24 meV per atom below the crystal.", "In its magnetic order, a distortion shifts atoms by up to 0.02 Å, which is averaged out in the structure that is given."]}, "run_times": {"this_property": ["r²SCAN single point with band energies, 5 runs (12 atoms, 500 k-points, spin-polarised): from 47 s to 2.0 min (both of those: bands at 320 k-points) on 16 vCPUs, summing to 6.3 min.", "BoltzTraP2, band interpolation and Boltzmann transport, 3 runs (12 atoms, 16 bands): from 4 s (80 irreducible k-points) to 6 s (455 irreducible k-points) on 4 vCPUs (AMD EPYC), summing to 14 s.", "Together these used 1.7 vCPU-hours."]}}